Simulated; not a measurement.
{"formula": "V2O3(SeO4)2", "space_group": "C2/c", "property": "point defect", "of": {"defect": "V vacancy"}, "method": {"name": "HSE06 supercell at one k-point, with the atoms held where r²SCAN left them after a search in PBEsol, and corrected for its size", "program": "VASP 6.6.1, with our DFT code for the band gap and the permittivities, and pydefect 0.10.1 for the correction"}, "notes": ["Charges from +3 to −5 were calculated, in a supercell of 90 atoms whose images lie 9.8 Å apart. There, at one mean-value k-point, away from Γ, VASP relaxed 44 defect structures with PBEsol, and then, with r²SCAN, the best at each charge that the defect held. A relaxation stops, often at its first step in the second functional, once it is predicted to gain under 4 meV more in the first or 8 meV in the second, and that gain is counted. One that runs out of steps may have up to 50 meV left. The size correction (after Kumagai and Oba) uses a static permittivity of 7.6 to 17.9 by axis.", "VASP then ran HSE06 on six of the defect's structures and on the perfect cell, with the atoms held. Those are the states that were stable in r²SCAN or might become so, and the hybrid hasn't tested any other charge. The valence-band top is the perfect cell's highest level, moved by r²SCAN's step from its k-point to the true top, and the gap of 3.7 eV is HSE06's by our DFT code.", "Only the nearest neighbours are listed, so longer bonds may be left out.", "In such a compound of V, HSE06's gap may be too wide as well as too narrow, and the levels' depths err with it.", "The remaining notes are on the crystal's structure and ground state.", "In our tests on thirteen oxides of pentavalent V, the gap in r²SCAN was from 13% narrower than the measured one to 30% wider, and more often wider."], "caution": "Some of these results are doubtful; see the notes after them.", "values": {"host_band_gap_eV": 3.74, "stable_charges": null, "transition_levels": [{"charges": "+2/0", "above_valence_band_eV": null, "below_conduction_band_eV": null}, {"charges": "0/-2", "above_valence_band_eV": null, "below_conduction_band_eV": null}]}, "structure": {"cell": {"a": 15.398, "b": 5.567, "c": 9.815, "beta": 111.54}, "sites": [["V", "8f", 0.1214, 0.0863, 0.2933], ["Se", "8f", 0.1467, 0.3647, 0.5995], ["O", "4e", 0, 0.1123, 0.25], ["O", "8f", 0.0909, 0.4059, 0.1254], ["O", "8f", 0.0956, 0.1095, 0.6181], ["O", "8f", 0.1474, 0.3634, 0.4306], ["O", "8f", 0.1514, 0.1157, 0.9113], ["O", "8f", 0.2445, 0.151, 0.2805]], "relaxed_in": "r²SCAN", "starting_structure": "a calculated one from the Materials Project"}, "ground_state": {"method": "r²SCAN", "program": "our DFT code", "energy_above_hull_meV_per_atom": 28, "magnetic_order": "none"}, "notes_on_the_results": {"notes": ["The study in r²SCAN has these doubts. The closed shell at a charge of +1 came out unstable beside a stable open one, from whose structure it wasn't started. So a lower form or spin of it may have been missed, and its energy and levels aren't settled. The closed shell at a charge of −1 came out unstable beside a stable open one, from whose structure it wasn't started. So a lower form or spin of it may have been missed, and its energy and levels aren't settled. That charge may be the lowest in mid-gap, so the energy there isn't settled. The hybrid ran only on its structures, so a level beside a charge of +1 and −1 isn't settled here either.", "As the Fermi level rises through the gap, the defect's charge seems to go from +2 to 0, then −2. (+2/0) isn't settled, and came out 1.25 eV above the valence-band top and 2.48 eV below the conduction-band bottom. It takes more than one electron at once (negative U), and there the charge +1 lies 0.33 eV higher. (0/−2) isn't settled, and came out 2.02 eV above the valence-band top and 1.72 eV below the conduction-band bottom. It takes more than one electron at once (negative U), and there the charge −1 lies 0.27 eV higher.", "Counting from the valence-band top, the study from r²SCAN's energies, in the same gap, has (+3/+2) at 0.33 eV; (+2/0) at 1.17 eV; (0/−2) at 2.06 eV. Not all of that study's levels are settled.", "At a charge of −2, with one unpaired electron and 95% of the atoms' spin on two O and one V, one O atom nearby moves 2.1 Å, into the empty site, and then has 1 O at 1.27 Å. At a charge of 0, with one unpaired electron and 88% of the atoms' spin on two O, one O atom nearby moves 1.6 Å, and then has 1 O at 1.23 Å. At a charge of +2, with one unpaired electron and 88% of the atoms' spin on two O, one O atom nearby moves 2.0 Å, into the empty site, and then has 2 O at 1.28 to 1.45 Å, while one other O atom moves 1.2 Å, and 5 atoms have between them formed 3 O–O bonds of 1.28 to 1.45 Å.", "At a charge of +3, HSE06 leaves a force of 2.5 eV/Å, net of any in the perfect cell, on an atom of a localised state that misses being stable by 0.09 eV, so that state might gain up to some tenths of an eV by relaxing.", "At a charge of −1 at least one starting structure didn't settle, or rearranged the whole cell, and is left out. At a charge of −3 or above, the vacancy's holes can bond the anions around it in many ways. So further starting structures brought those anions together, or moved one towards the empty site. The most promising new structures, if any, were also relaxed in r²SCAN, and count where it finds them clearly lower. A still lower one isn't ruled out. Not every starting structure settled in the search for a distortion that traps a hole at a charge of −1, so a lower state at a charge of 0 may have been missed."], "on_the_method": {"known_error": "This sort of defect wasn't checked systematically, but donors' levels deeper than 0.1 eV were 0.3 eV from measured ones on average, and anion vacancies' 0.5 eV."}}, "run_times": {"this_property": ["Our DFT code, r²SCAN single point (30 atoms, 30 k-points): 16 s on 4 vCPUs (Intel Xeon Platinum 8488C).", "Our DFT code, HSE06 single point with band energies (30 atoms, 30 k-points, bands at 2 k-points): 4.3 min on 16 vCPUs (AMD EPYC).", "Our DFT code, r²SCAN single point with band energies (30 atoms, 60 k-points, bands at 4 k-points): 10 s on 16 vCPUs (AMD EPYC).", "Our DFT code, r²SCAN DFPT Γ-point phonons, permittivity and Born charges with their ground state (30 atoms, 36 k-points, further k-points of its own for the field's response): 6 s on one H100 GPU.", "pydefect, finite-size charge corrections, 61 runs: 2 to 4 s each on 4 vCPUs, summing to 2.6 min.", "Its runs, timed or not, include those on the perfect crystal, and the semilocal search for the defect's structures."]}}